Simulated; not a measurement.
{"subject": "Segregation of H to the coincidence interface of Ir(111) with two sheets of graphene", "series": ["Guests at the coincidence interface of Ir(111) with two sheets of graphene, in which the guest changes", "H at the interfaces of Ir (fcc), in which the other material or the faces that meet changes"], "method": "Plane-wave PAW r²SCAN+rVV10, at a cutoff of 570 eV, with no spin–orbit coupling, zero-point energy or entropy. The periodic cell has 142 sites and one guest for every 0.83 nm² of the interface, 9.8 Å from its images. Its size is fixed, and its second interface, whose atoms are held, is 14.4 Å away across the Ir. The learned potential PET-MAD proposed forms at the interface from 58 starts. r²SCAN+rVV10 relaxed 16 of those forms, mostly the likeliest to be lowest. The perfect crystal, in a cell of 108 sites, was searched likewise. The starts had the guest both on sites and in holes, and an atom that it replaces goes to the perfect crystal. A guest beside a vacancy wasn't tried, and a large one may lie lower there. Nor was it tried on the sites of the C or inside that, where it may lie lower. Relaxations ran to 0.015 eV/Å, looser than the program's default, on 6 k-points with a Gaussian smearing of 0.25 eV. Each energy is a single point on 36 k-points, at a smearing of 0.15 eV, with a search for lower electronic states, extrapolated to no smearing. In those the program solves a few k-points and interpolates to the rest, which isn't its default, and the search's trials take a coarser mesh. The other cells' meshes are about as dense. The other methods are such single points on r²SCAN+rVV10's lowest structures, scaled to their own volume of Ir: rev-vdW-DF2 (480 eV, lengths × 1.0068) and RPBE+D4 (480 eV, lengths × 0.9969). Neighbours are an element's atoms up to 1.25 times as far as its nearest. A segregation energy is a form's energy less that of the guest's lowest form in the perfect crystal, so a negative one means that the interface binds it. Whether the guest would dissolve or precipitate isn't tested.", "known_errors": "In our tests on 6 cases at interfaces, twice the area moved the lowest segregation energy by 0.04 eV on average (8% of the mean size, and at most 0.11 eV), and the change in the work of separation by 0.07 eV on average (8% of the mean size, and at most 0.18 eV). Harder searches on other potentials found a form over 0.05 eV lower, in the bulk or at the interface, in none of 20 random cases, and on the faces in 4 of 20. None of those tests had a compound wire or SiO2. ", "lab_check": "Too few measurements could be compared to pass or fail our segregation energies at interfaces. Against the only one, a loosely measured enthalpy at Al's interface with Al₂O₃, r²SCAN bound the guest too weakly, by 57% of the measured size.", "clean_interface": {"method": "r²SCAN+rVV10", "surface_cells_of_wire_and_partner": [13, 16], "angle_between_their_shortest_lattice_vectors_deg": 13.9, "wire_strain_percent": 0, "partner_principal_strains_percent": [-0.5, -0.5], "wire_thickness_A": 14.4, "partner_thickness_A": 6.8, "wire_atoms_in_a_full_layer": 13, "wire_atoms_added_at_the_interface": 0, "wires_outer_layers": [{"atoms": 13, "spacing_from_the_partners_first_layer_A": 3.46}], "pairs_across_the_interface": {"Ir-C": {"shortest_A": 3.44}}, "work_of_separation_J_m2": 0.58, "work_of_parting_one_layer_within_the_wire_J_m2": 6.01, "found_by": "learned potentials' searches over translations and the number of the wire's atoms, with the lowest forms relaxed in r²SCAN+rVV10. The orientation and termination were chosen, and the interface was kept sharp."}, "in_the_perfect_crystal": [{"form": "interstitial", "r²SCAN+rVV10": {"nearest_site_of_the_clean_cell_A": 1.91, "guest_to_neighbours_A": {"Ir": [1.96, 1.96, 1.96, 1.96, 1.96, 1.96]}, "guest_Voronoi_volume_A3": 7.5, "largest_move_of_the_host_A": 0.04, "guest_Bader_charge_e": -0.02, "guest_Hirshfeld_moment_muB": 0.0}, "rev-vdW-DF2": {"guest_Hirshfeld_moment_muB": 0.0}, "RPBE+D4": {"guest_Hirshfeld_moment_muB": 0.0}}, {"form": "interstitial", "r²SCAN+rVV10": {"nearest_site_of_the_clean_cell_A": 1.66, "guest_to_neighbours_A": {"Ir": [1.76, 1.76, 1.76, 1.76]}, "guest_Voronoi_volume_A3": 8.6, "largest_move_of_the_host_A": 0.1, "guest_Bader_charge_e": -0.19, "guest_Hirshfeld_moment_muB": 0.0, "above_the_lowest_eV": 0.2}}], "at_the_interface": [{"form": "interstitial, 0.8 Å from the plane", "such_places_per_nm2": 1.21, "r²SCAN+rVV10": {"nearest_site_of_the_clean_cell_A": 1.85, "guest_to_neighbours_A": {"Ir": [1.87, 1.87, 1.88], "C": [2.57, 2.9, 2.92, 2.92]}, "guest_Voronoi_volume_A3": 12.8, "largest_move_of_the_host_A": 0.06, "guest_Bader_charge_e": -0.16, "guest_Hirshfeld_moment_muB": 0.0, "segregation_energy_eV": -1.47}, "rev-vdW-DF2": {"guest_Hirshfeld_moment_muB": 0.0}, "RPBE+D4": {"guest_Hirshfeld_moment_muB": 0.0}}, {"form": "interstitial, 0.8 Å from the plane", "such_places_per_nm2": 3.63, "r²SCAN+rVV10": {"nearest_site_of_the_clean_cell_A": 1.84, "guest_to_neighbours_A": {"Ir": [1.87, 1.87, 1.88]}, "guest_Voronoi_volume_A3": 12.6, "largest_move_of_the_host_A": 0.06, "guest_Bader_charge_e": -0.16, "guest_Hirshfeld_moment_muB": 0.0, "segregation_energy_eV": -1.47}}, {"form": "interstitial, 0.8 Å from the plane", "such_places_per_nm2": 3.63, "r²SCAN+rVV10": {"nearest_site_of_the_clean_cell_A": 1.84, "guest_to_neighbours_A": {"Ir": [1.87, 1.87, 1.88]}, "guest_Voronoi_volume_A3": 12.6, "largest_move_of_the_host_A": 0.06, "guest_Bader_charge_e": -0.16, "guest_Hirshfeld_moment_muB": 0.0, "segregation_energy_eV": -1.47}}, {"form": "interstitial, 0.8 Å from the plane", "such_places_per_nm2": 3.63, "r²SCAN+rVV10": {"nearest_site_of_the_clean_cell_A": 1.84, "guest_to_neighbours_A": {"Ir": [1.87, 1.87, 1.88]}, "guest_Voronoi_volume_A3": 12.4, "largest_move_of_the_host_A": 0.07, "guest_Bader_charge_e": -0.16, "guest_Hirshfeld_moment_muB": 0.0, "segregation_energy_eV": -1.46}}, {"form": "interstitial, 0.8 Å from the plane", "such_places_per_nm2": 3.63, "r²SCAN+rVV10": {"nearest_site_of_the_clean_cell_A": 1.84, "guest_to_neighbours_A": {"Ir": [1.87, 1.87, 1.88], "C": [2.57, 2.78, 2.86, 3.12]}, "guest_Voronoi_volume_A3": 12.6, "largest_move_of_the_host_A": 0.08, "guest_Bader_charge_e": -0.16, "guest_Hirshfeld_moment_muB": 0.0, "segregation_energy_eV": -1.46}}, {"form": "interstitial, 0.8 Å from the plane", "such_places_per_nm2": 3.63, "r²SCAN+rVV10": {"nearest_site_of_the_clean_cell_A": 1.84, "guest_to_neighbours_A": {"Ir": [1.87, 1.87, 1.87]}, "guest_Voronoi_volume_A3": 12.6, "largest_move_of_the_host_A": 0.07, "guest_Bader_charge_e": -0.12, "guest_Hirshfeld_moment_muB": 0.0, "segregation_energy_eV": -1.44}}], "lowest_form": {"segregation_energy_eV": {"r²SCAN+rVV10": -1.47, "rev-vdW-DF2": -1.38, "RPBE+D4": -1.32}, "agreement": "The methods agree on the sign. In r²SCAN+rVV10, rev-vdW-DF2 and RPBE+D4 the interface binds the guest. They span 0.15 eV, or 10% of the largest."}, "cohesion": {"method": "The cell is parted between its two materials by 13 Å of vacuum, with a dipole correction, and relaxed. The change in the work of separation is the guest's energy on the faces less that in its lowest form at the interface (Rice and Wang's measure), so a positive one strengthens it and a negative one embrittles it. This is ideal brittle parting, with no plasticity, and it matters only as far as the guest gathers there. r²SCAN+rVV10 relaxed 4 of the potential's forms on the faces. The two materials stay joined at the cell's second interface.", "lab_check": "This sort missed its lab check, of the sign of a guest's effect on adhesion. With the guest in the lowest form that counted on either face, r²SCAN (in some cases r²SCAN+rVV10) had the right sign in 12 of 13 cases where it lowers a measured adhesion, and in 6 of 11 where it raises one (3 of 11 before we found values on oxides' faces unsound, and stopped counting them). With the guest kept on the wire's face those were 9 of 13 and 9 of 11. Most of the measurements are loose, and a bare face can be far more reactive than a real one.", "with_the_guest_on_the_face_of_the_wire": {"form": "added, 1.7 Å beyond the outermost plane of the face of Ir", "r²SCAN+rVV10": {"guest_to_neighbours_A": {"Ir": [1.59]}, "largest_move_of_the_host_A": 0.09, "guest_Bader_charge_e": -0.06, "guest_Hirshfeld_moment_muB": 0.0, "change_in_work_function_eV": -0.02, "segregation_energy_eV": -1.65}, "rev-vdW-DF2": {"guest_Hirshfeld_moment_muB": 0.0}, "RPBE+D4": {"guest_Hirshfeld_moment_muB": 0.0}, "change_in_work_of_separation_eV_per_guest": {"r²SCAN+rVV10": -0.18, "rev-vdW-DF2": -0.15, "RPBE+D4": -0.16}, "at_this_coverage": {"r²SCAN+rVV10": {"J_m2": -0.03, "percent_of_the_clean_work": -6.0}}, "agreement": "The methods agree on the sign. In r²SCAN+rVV10, rev-vdW-DF2 and RPBE+D4 it lowers the work of separation of the interface. They span 0.03 eV, or 17% of the largest."}, "with_the_guest_on_the_face_of_the_other_material": {"form": "added, 1.6 Å beyond the outermost plane of the face of C", "r²SCAN+rVV10": {"guest_to_neighbours_A": {"C": [1.12]}, "largest_move_of_the_host_A": 0.5, "guest_Bader_charge_e": 0.04, "guest_Hirshfeld_moment_muB": 0.06, "change_in_work_function_eV": -0.25, "segregation_energy_eV": 0.45}, "rev-vdW-DF2": {"guest_Hirshfeld_moment_muB": 0.02}, "RPBE+D4": {"guest_Hirshfeld_moment_muB": 0.04}, "change_in_work_of_separation_eV_per_guest": {"r²SCAN+rVV10": 1.93, "rev-vdW-DF2": 1.87, "RPBE+D4": 1.94}, "at_this_coverage": {"r²SCAN+rVV10": {"J_m2": 0.37, "percent_of_the_clean_work": 64.4}}, "agreement": "The methods agree on the sign. In r²SCAN+rVV10, rev-vdW-DF2 and RPBE+D4 it raises the work of this parting, which isn't the easiest. They span 0.07 eV, or 4% of the largest."}}, "structure": {"about": "The lowest form at the interface, relaxed in r²SCAN+rVV10, in Å, from the guest outwards. The interface is normal to z.", "cell": [[9.488, 2.348, 0.0], [-6.777, 7.043, 0.0], [0.0, 0.0, 21.22]], "atoms": "H 0.00 0.00 0.00; Ir 0.00 -1.61 -0.97; Ir 1.39 0.81 -0.97; Ir -1.40 0.80 -0.97; C 0.02 0.02 2.57; C -0.99 -0.96 2.55; C 1.38 -0.37 2.55; C -0.32 1.39 2.55; Ir 2.72 -1.57 -0.98; Ir -2.73 -1.57 -0.98; Ir 0.00 3.15 -0.98; C -0.66 -2.33 2.52; C -2.35 -0.57 2.52; C 1.72 -1.74 2.52; C -1.67 1.78 2.52; Ir 1.35 -0.78 -3.15; Ir -1.36 -0.78 -3.15; Ir 0.00 1.56 -3.15; C 2.39 0.61 2.52; C 0.70 2.37 2.52; C 0.70 -2.72 2.50; C -2.69 0.80 2.51; C 2.05 1.98 2.51; Ir 4.06 0.78 -0.98; Ir -1.36 -3.91 -0.98; Ir 1.35 -3.91 -0.98; Ir 2.71 3.13 -0.99; Ir -2.71 3.13 -0.98; Ir -4.07 0.78 -0.98; Ir 0.00 -3.13 -3.16; Ir 2.71 1.57 -3.16; Ir -2.71 1.56 -3.16; C -3.37 -1.54 2.49; C -1.67 -3.30 2.49; C 3.07 -2.13 2.49; C -2.01 3.15 2.49; C 3.75 0.22 2.49; C 0.36 3.74 2.49; C -3.03 -2.91 2.48; C 1.04 -4.09 2.47; C -4.04 1.19 2.47; C 4.09 -1.15 2.48; Ir 2.71 -3.13 -3.15; Ir 4.06 -0.78 -3.15; Ir 1.35 3.91 -3.15; Ir -2.71 -3.13 -3.15; Ir -1.36 3.91 -3.15; Ir -4.07 -0.78 -3.15; Ir 0.00 0.00 -5.35; C -1.33 -4.67 2.48; C -4.72 -1.15 2.48; C 3.41 -3.50 2.48; C -5.06 0.22 2.47; C -4.38 2.57 2.47; Ir 5.42 -1.56 -0.98; C 0.00 0.00 5.84; C 0.34 -1.37 5.82; C 1.02 0.98 5.82; C -1.36 0.39 5.82; Ir 2.71 0.00 -5.35; Ir 1.35 -2.35 -5.35; Ir -1.36 -2.35 -5.35; Ir 1.35 2.35 -5.35; Ir -2.71 0.00 -5.35; Ir -1.36 2.35 -5.35; C 5.44 -1.54 2.47; C 1.69 -1.76 5.82; C -0.68 -2.35 5.82; C 2.37 0.59 5.82; C -2.37 -0.58 5.82; C 0.68 2.35 5.82; C -1.70 1.76 5.82; Ir -5.42 1.57 -3.16; C 2.71 -0.78 5.82; C -2.03 -1.95 5.82; C -0.68 2.74 5.82; C 2.03 -3.13 5.80; C -0.34 -3.72 5.80; C 3.39 1.57 5.80; C 1.69 3.33 5.80; C -3.73 -0.19 5.80; C -3.05 2.15 5.80; C -6.42 0.61 2.47; C 5.78 -2.91 2.48; Ir 4.06 -2.35 -5.35; Ir -4.07 2.35 -5.36; C 1.02 -4.11 5.78; C -4.07 1.18 5.78; C 4.06 -1.17 5.82; C -3.05 -2.93 5.82; C -6.76 1.98 2.47; C 3.39 -3.52 5.80; C -1.36 -4.69 5.80; C -4.74 -1.17 5.80; Ir 5.42 0.00 -5.35; Ir -5.42 0.00 -5.36; C 4.40 -2.54 5.82; C 5.08 -0.19 5.82; Ir 0.00 -1.56 -7.58; Ir 1.35 0.78 -7.58; Ir -1.36 0.79 -7.58; C -5.42 1.57 5.77; Ir 2.71 -1.56 -7.58; Ir -2.71 -1.56 -7.58; Ir 0.00 3.13 -7.58; Ir 1.35 -3.91 -7.58; Ir -1.36 -3.91 -7.58; Ir 4.06 0.78 -7.58; Ir 2.71 3.13 -7.58; Ir -4.07 0.78 -7.58; Ir -2.71 3.13 -7.58; C -6.44 0.59 5.78; C 5.76 -2.93 5.82; Ir 6.77 -2.35 -5.35; Ir -6.78 2.35 -5.36; C 6.78 -1.95 5.82; Ir 0.00 0.00 9.27; Ir 5.42 -1.56 -7.58; Ir 2.71 0.00 9.27; Ir -1.35 -2.34 9.27; Ir -1.36 2.35 9.27; Ir 1.36 -2.35 9.27; Ir 1.35 2.35 9.27; Ir -2.71 0.00 9.27; Ir 1.35 -0.78 -9.78; Ir -1.36 -0.78 -9.78; Ir 0.00 1.57 -9.78; Ir 0.00 -3.13 -9.78; Ir 2.71 1.57 -9.78; Ir -2.71 1.57 -9.78; Ir 4.07 -2.35 9.27; Ir -4.07 2.35 9.27; Ir 2.71 -3.13 -9.78; Ir 4.06 -0.78 -9.78; Ir -2.71 -3.13 -9.78; Ir -4.07 -0.78 -9.78; Ir 1.35 3.92 -9.78; Ir -1.36 3.92 -9.78; Ir 5.42 0.00 9.27; Ir -5.43 0.00 9.27; Ir -5.42 1.57 -9.78; Ir 6.78 -2.34 9.27; Ir -6.78 2.35 9.27"}, "run_times": ["r²SCAN+rVV10 stresses of the perfect crystal, for its lattice, in the DFT code (1 atoms): 8 s on 16 vCPUs (AMD EPYC).", "relaxations with the learned potential PET-MAD, which propose the guest's sites, 3 runs (108 to 142 atoms): 135 to 339 s each on 16 vCPUs (AMD EPYC).", "r²SCAN+rVV10 relaxation, 22 runs (108 to 143 atoms): 275 to 1,605 s each on 8 vCPUs (AMD EPYC, Intel Xeon).", "r²SCAN+rVV10 single point, with a search for lower electronic states, in the DFT code, 2 runs (108 to 142 atoms): 497 to 1,037 s each on 16 vCPUs (AMD EPYC, Intel Xeon).", "r²SCAN+rVV10 single point, with a search for lower electronic states, in the DFT code, 12 runs (109 to 143 atoms): 38 to 85 s each on one H200.", "rev-vdW-DF2 stresses of the perfect crystal, for its lattice, in the DFT code (1 atoms): 9 s on 16 vCPUs (AMD EPYC).", "rev-vdW-DF2 single point, with a search for lower electronic states, in the DFT code, 8 runs (108 to 143 atoms): 21 to 55 s each on one H200.", "RPBE+D4 stresses of the perfect crystal, for its lattice, in the DFT code (1 atoms): 8 s on 16 vCPUs (AMD EPYC).", "RPBE+D4 single point, with a search for lower electronic states, in the DFT code, 8 runs (108 to 143 atoms): 20 to 43 s each on one H200.", "r²SCAN+rVV10 relaxation, 7 runs (142 to 143 atoms): 20 to 43 s each on one H200."]}